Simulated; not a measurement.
{"formula": "Cu3Zn2", "space_group": "Fdd2", "property": "orbital make-up of the electronic states", "method": {"name": "r²SCAN, with Löwdin's projections of the states", "program": "our DFT code", "known_error": "In our tests on 61 crystals, our DFT code and VASP agreed within 0.05 eV on a centre and 1 point on a share nine times in ten, but another choice of orbitals often changes a share by 10 to 60% of itself, and typically moves a centre by 0.1 eV, or by 0.3 for an early metal's d and 0.7 for a metal's p."}, "notes": ["Our DFT code projects the states on free atoms' orbitals, made orthogonal by Löwdin's method, and our own script averages over energy, so counts and shares are approximate.", "A shell's centre is the mean energy of the middle 80% of its filled states, over all its element's atoms, and its marks are the means around their 10% and 90% points. Its count includes its share of the bonds, so a formally empty shell has one too.", "In our tests against measurement (in arXiv:1505.05245 and arXiv:2007.11150), r²SCAN put the d states of Zn and Cd 1.6 to 3.2 eV too high.", "Energies are from the Fermi level, and states are counted down to −12 eV, or −17 for Zn 3d. A shell may have gaps between its marks, so its centre is a mean and needn't be a level. Weight in a distant band can pull a mark far out, and the centre too.", "Densities of states are of both spins, and are converged to about 5%, except beside narrow peaks and in dips. Those at the Fermi level are averaged over about 0.1 eV, so beside a steep edge they take in its tail."], "caution": "Some of these results are doubtful; see the notes after them.", "structure": {"cell": {"a": 8.595, "b": 12.268, "c": 4.663}, "sites": [["Cu", "8a", 0, 0, 0], ["Cu", "16b", 0.0424, 0.0992, 0.466], ["Zn", "16b", 0.0293, 0.2, 0.9326]], "relaxed_in": "r²SCAN", "starting_structure": "a calculated one from the Alexandria database"}, "values": {"filled_shells": {"Cu 3d": {"electrons_per_atom": 9.8, "centre_eV": -3.18, "lower_mark_eV": -4.4, "upper_mark_eV": -2.2}, "Zn 3d": {"electrons_per_atom": 10.0, "centre_eV": -7.61, "lower_mark_eV": -8.0, "upper_mark_eV": -6.9}}, "states_at_the_fermi_level_per_eV_per_atom": 0.22, "mean_states_per_eV_per_atom_in_ranges_from_the_fermi_level": {"−1.5 to 0 eV": 0.33, "−0.3 to 0 eV": 0.26, "0 to 0.3 eV": 0.2, "0 to 1.5 eV": 0.18}, "shares_at_the_fermi_level_percent": {"Cu 3d": 17, "Zn 3d": 1, "the rest": 82}, "states_at_the_fermi_level_per_eV_per_atom_of_its_element": {"Cu 3d": 0.062, "Zn 3d": 0.006}}, "ground_state": {"method": "r²SCAN", "program": "our DFT code", "energy_above_hull_meV_per_atom": 16, "magnetic_order": "none"}, "notes_on_the_results": {"notes": ["Within 1.5 eV of the Fermi level the density of states, per eV and atom and averaged over about 0.1 eV, is highest (0.39) at the lower end of that range. Within 1.5 eV of the Fermi level it is lowest (0.11) at +1.00 eV.", "The rest of the states lies in shells that aren't named, such as most elements' outer s, or in no orbital, as between the atoms. At the Fermi level it is so large that the named shells are a poor description. Most metals' empty p shells aren't projected on, so their neighbours' counts and shares take in part of that weight."]}, "run_times": {"this_property": ["Our DFT code, r²SCAN single point with density of states (10 atoms, 9×9×9 k-mesh, 17×17×17 k-mesh for the density of states): 86 s on 16 vCPUs (AMD EPYC)."]}}